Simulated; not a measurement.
{"formula": "Ba2Bi3", "space_group": "Immm", "property": "relaxed structure and formation energy", "method": {"name": "r²SCAN+rVV10", "program": "dft", "known_error": "On compounds with a large volume per atom in our tests, it missed measured formation enthalpies by 0.06 eV per atom and volumes by 1.7% on average."}, "notes": ["A learned potential took the relaxation's first steps, and DFT finished it. No distortion of lower symmetry was looked for, except any that an order of spins or orbitals brings, so the crystal may be unstable against one.", "The values with spin–orbit coupling rest on a further run, with no atom moved. All the others leave it out.", "The hull is built from a list of measured and predicted phases of these elements, in the same method. Most of those were relaxed by a learned potential and then loosely by DFT, which in a few left the potential's cell as it was.", "Without spin–orbit coupling, which lowers free atoms of Tl, Pb, Bi and Po, the cohesive energy is too high.", "The states at the Fermi level are averaged over about 0.1 eV.", "A label such as Bi1 counts that element's sites, in the structure's order.", "The formation energy is relative to bcc Ba and rhombohedral Bi."], "values": {"formation_energy_eV_per_atom": -0.952, "energy_above_hull_meV_per_atom": 0, "cohesive_energy_eV_per_atom": 3.37, "band_gap_eV": 0.0, "states_at_fermi_level_per_eV_per_atom": 0.45, "unenhanced_sommerfeld_coefficient_mJ_per_K2_per_mol_of_atoms": 1.05, "density_g_per_cm3": 7.78, "volume_Å3_per_atom": 38.5, "magnetic_order": "none", "formation_energy_with_spin_orbit_eV_per_atom": -0.95, "band_gap_with_spin_orbit_eV": 0.0, "states_at_fermi_level_with_spin_orbit_per_eV_per_atom": 0.45, "dimensions_of_bonding": 3, "is_polar": false, "nearest_neighbours_Å": {"Bi–Bi": 3.23, "Ba–Bi": 3.66}, "neighbours": {"Ba": "8 Bi (2 at 3.66, 4 at 3.68 and 2 at 3.69 Å)", "Bi1": "4 Bi at 3.35 Å and 4 Ba at 3.69 Å", "Bi2": "3 Bi (1 at 3.23 and 2 at 3.35 Å) and 6 Ba (2 at 3.66 and 4 at 3.68 Å)"}, "lowest_mixture_of_other_formulas": [{"formula": "Ba3Bi5", "space_group": "Fdd2", "share_of_atoms": 0.832, "formation_energy_eV_per_atom": -0.898, "structure_is_from": "Alexandria"}, {"formula": "Ba11Bi10", "space_group": "Immm", "share_of_atoms": 0.168, "formation_energy_eV_per_atom": -1.142, "structure_is_by_analogy": true}], "energy_above_that_mixture_meV_per_atom": -14}, "measured": ["Measured at an unlisted temperature: a = 4.819 Å, b = 7.989 Å and c = 9.982 Å (Ponou and Fässler, Inorganic Chemistry, 2004; COD 4311686). The relaxed volume is 0.2% larger. In the measured cell, the relaxed fractional coordinates put every atom within 0.02 Å of its measured place.", "The measured superconducting critical temperature is 4.4 K (quoted by Philip et al., Physical Review B, 2023).", "Measured: volume 38.43 Å³/atom (293 K, diffraction)."], "structure": {"cell": {"a": 4.79, "b": 7.908, "c": 10.165}, "sites": [["Ba", "4i", 0, 0, 0.2766], ["Bi", "2b", 0, 0.5, 0.5], ["Bi", "4g", 0, 0.2955, 0]], "relaxed_in": "r²SCAN+rVV10", "before_relaxation": {"source": "a measured one from the Crystallography Open Database", "space_group": "Immm", "cell": {"a": 4.819, "b": 7.989, "c": 9.982}, "sites": [["Ba", "4i", 0, 0, 0.2755], ["Bi", "2b", 0, 0.5, 0.5], ["Bi", "4g", 0, 0.2968, 0]]}}, "notes_on_the_results": {"notes": ["Learned potentials relaxed some other structures of this formula and put them higher, and DFT didn't calculate them, so one may still be lower. The nearest are in space groups P2_1/c and Pnna, and are estimated to lie about 25 and 25 meV per atom higher.", "The relaxed crystal is itself among the listed phases, one from the Materials Project, and the Materials Project or the COD lists a sample in its space group.", "No moments survive from a start with parallel spins."]}, "run_times": {"relaxation_and_ground_state": ["r²SCAN+rVV10 single point, 3 runs (5 atoms): from 7 s (192 k-points, light settings) to 22 s (45 k-points, spin-polarised) on 4 vCPUs, summing to 45 s.", "r²SCAN+rVV10 relaxation, 2 runs (5 atoms): 17 s (192 k-points, 6 steps) and 53 s (540 k-points, 5 steps) on 16 vCPUs.", "r²SCAN+rVV10 single point with band energies (5 atoms, 256 k-points, bands at 228 k-points): 7 s on 16 vCPUs (AMD EPYC).", "r²SCAN+rVV10 single point with density of states (5 atoms, 135 k-points, 1,080-point k-mesh for the density of states): 6 s on 16 vCPUs (AMD EPYC).", "r²SCAN+rVV10+SOC single point with density of states (5 atoms, 135 k-points, 1,080-point k-mesh for the density of states): 38 s on 16 vCPUs (AMD EPYC).", "Together these used 35 vCPU-minutes."]}}